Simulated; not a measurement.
{"formula": "Ba2InAl", "space_group": "Amm2", "property": "orbital make-up of the electronic states", "method": {"name": "r²SCAN, with Löwdin's projections of the states", "program": "our DFT code", "known_error": "In our tests on 61 crystals, our DFT code and VASP agreed within 0.05 eV on a centre and 1 point on a share nine times in ten, but another choice of orbitals often changes a share by 10 to 60% of itself, and typically moves a centre by 0.1 eV, or by 0.3 for an early metal's d and 0.7 for a metal's p."}, "notes": ["Our DFT code projects the states on free atoms' orbitals, made orthogonal by Löwdin's method, and our own script averages over energy, so counts and shares are approximate.", "A shell's centre is the mean energy of the middle 80% of its filled states, over all its element's atoms, and its marks are the means around their 10% and 90% points. Its count includes its share of the bonds, so a formally empty shell has one too.", "Energies are from the Fermi level, and states are counted down to −17 eV. A shell may have gaps between its marks, so its centre is a mean and needn't be a level. Weight in a distant band can pull a mark far out, and the centre too.", "Densities of states are of both spins, and are converged to about 5%, except beside narrow peaks and in dips. Those at the Fermi level are averaged over about 0.1 eV, so beside a steep edge they take in its tail.", "The rest of the states lies in shells that aren't named, such as most elements' outer s, or in no orbital, as between the atoms. Most metals' empty p shells aren't projected on, so their neighbours' counts and shares take in part of that weight.", "The empty d shell of Ba is projected on for the shares, and not for the counts.", "The d shell of Ba is wide enough to take in part of the neighbours' states, so its weight at the Fermi level can be too high.", "These states are calculated without spin–orbit coupling, which would split Ba 5p and In 5p."], "structure": {"cell": {"a": 8.049, "b": 5.38, "c": 14.383}, "sites": [["Ba", "2a", 0, 0, 0], ["Ba", "2a", 0, 0, 0.2907], ["Ba", "2b", 0.5, 0, 0.1423], ["Ba", "2b", 0.5, 0, 0.4339], ["In", "4c", 0.3188, 0, 0.8004], ["Al", "4c", 0.164, 0, 0.6305]], "relaxed_in": "r²SCAN", "starting_structure": "a calculated one from the Alexandria database"}, "values": {"filled_shells": {"Ba 5p": {"electrons_per_atom": 6.0, "centre_eV": -14.22, "lower_mark_eV": -14.6, "upper_mark_eV": -14.0}, "In 5s": {"electrons_per_atom": 1.4, "centre_eV": -5.2, "lower_mark_eV": -6.6, "upper_mark_eV": -2.3}, "In 5p": {"electrons_per_atom": 2.9, "centre_eV": -1.35, "lower_mark_eV": -5.5, "upper_mark_eV": -0.2}, "Al 3p": {"electrons_per_atom": 2.8, "centre_eV": -1.37, "lower_mark_eV": -5.4, "upper_mark_eV": -0.2}}, "states_at_the_fermi_level_per_eV_per_atom": 0.89, "mean_states_per_eV_per_atom_in_ranges_from_the_fermi_level": {"−1.5 to 0 eV": 0.85, "−0.3 to 0 eV": 0.89, "0 to 0.3 eV": 0.79, "0 to 1.5 eV": 0.78}, "shares_at_the_fermi_level_percent": {"Ba 5d": 44, "Al 3p": 25, "In 5p": 23, "In 5s": 1, "the rest": 6}, "states_at_the_fermi_level_per_eV_per_atom_of_its_element": {"Ba 5d": 0.79, "In 5s": 0.036, "In 5p": 0.83, "Al 3p": 0.9}}, "ground_state": {"method": "r²SCAN", "program": "our DFT code", "energy_above_hull_meV_per_atom": 94, "magnetic_order": "none"}, "notes_on_the_results": {"notes": ["Within 1.5 eV of the Fermi level the density of states, per eV and atom and averaged over about 0.1 eV, is highest (1.13) at −0.30 eV. It stays above half of that from −1.38 to +0.58 eV. Within 1.5 eV of the Fermi level it is lowest (0.47) at the lower end of that range."]}, "run_times": {"this_property": ["Our DFT code, r²SCAN single point with density of states, 2 runs (8 atoms, 245 k-points, 1,352-point k-mesh for the density of states): 34 to 94 s each on 16 vCPUs.", "Of these, the runs added for the analysis of the shells (methods run: r²SCAN) used 25 vCPU-minutes.", "Of these, the runs added for the analysis of the Fermi level (methods run: r²SCAN) used 9.1 vCPU-minutes.", "A calculation may also rest on runs that weren't added for it."]}}